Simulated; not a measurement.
{"formula": "Mn2SnF6", "space_group": "P-31m", "property": "refractive index and optical absorption", "method": {"name": "r²SCAN+U by independent particles, moved to HSE06's gap, without excitons, local fields, phonons or spin–orbit coupling", "program": "dft", "known_error": "We have no test on magnets, and in our tests on 54 other crystals with direct gaps over 1.2 eV, it missed the refractive index measured below the gap by 3% on average."}, "notes": ["In a magnet one shift for all transitions is crude, and those within an ion's own shell, which colour many such crystals, are missing.", "The onsets share the error of HSE06's gap. We have no test on such salts of divalent manganese, and in our tests on ten ionic halides without moments, to which it gave 4 to 6 eV, HSE06 was 1.1 to 2.6 eV narrower than the measured band gap.", "The remaining notes are on the crystal's structure and ground state.", "In our tests on five chlorides and bromides, the gap in r²SCAN with a U was up to 1.5 eV too narrow. We have tested no fluoride, whose gap may be several eV too narrow.", "r²SCAN+U can choose the wrong magnetic order, or give one to a crystal that really has none."], "caution": "The crystal's structure or ground state is in some doubt; see the notes after the results.", "values": {"refractive_index_at_long_wavelengths": 1.65, "electronic_permittivity": 2.73, "refractive_index_at_589_nm": 1.68, "birefringence_at_long_wavelengths": 0.007, "birefringence_at_589_nm": 0.005, "abbe_number": 29, "onset_of_direct_absorption_at_1_per_μm_eV": 4.88, "onset_above_band_gap_eV": 0.44, "onset_of_direct_absorption_at_10_per_μm_eV": 5.19, "direct_absorption_at_589_nm_per_μm": 0, "efficiency_of_an_ideal_solar_cell_0.5_μm_thick_by_direct_absorption_percent": 0.0}, "structure": {"cell": {"a": 5.593, "c": 4.993}, "sites": [["Mn", "2c", "1/3", "2/3", 0], ["Sn", "1b", 0, 0, 0.5], ["F", "6k", 0.3547, 0, 0.2231]], "relaxed_in": "r²SCAN+U (U = 1.7 eV on Mn)", "starting_structure": "a calculated one from the Alexandria database"}, "ground_state": {"method": "r²SCAN+U", "program": "dft", "energy_above_hull_meV_per_atom": 68, "magnetic_order": "antiferromagnetic", "kind_of_order_is_decided_in_this_method": false}, "notes_on_the_results": {"notes": ["Every transition is moved up by 1.06 eV, which makes the least direct gap 4.87 eV, as in HSE06. The band gap in HSE06 is 4.44 eV, and without phonons nothing is absorbed between the two.", "The transition across r²SCAN+U's least direct gap is forbidden or nearly so: its Kane energy 2|p|²/m is under 0.01 eV. The first transition at that point whose mean Kane energy is 1 eV or more lies 0.45 eV higher.", "Some polarisation reaches 1 per μm at 4.87 eV, and at 5.09 eV all of them do, a spread of 0.23 eV. By axis, it is first reached at 5.09 eV across c and 4.87 eV along c.", "Up to 12 eV, the mean ε₂, smoothed by 0.1 eV, has peaks of 3.4 at 6.1 eV, 2.6 at 7.4 eV and 2.4 at 10.6 eV.", "The remaining notes are on the crystal's structure and ground state.", "The magnetic order is undecided, since the lowest states are too close to rank with confidence.", "The gap depends on the order: in r²SCAN+U and on the same k-points, another state, with a net moment of 10.0 μB per formula unit, has a gap that is 0.46 eV narrower."]}, "run_times": {"this_property": ["HSE06 single point with band energies (18 atoms, 32 k-points, bands at 1 k-point, spin-polarised): 42 s on 16 vCPUs (AMD EPYC).", "r²SCAN+U single point with independent-particle optics, 2 runs (18 atoms, 196 k-points, spin-polarised): 27 s (1 k-point for the optics, 53 empty bands) and 8.6 min (77 empty bands, k·p interpolation between the k-points) on 16 vCPUs (AMD EPYC).", "Together these used 2.6 vCPU-hours."]}}